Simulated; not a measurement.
{"formula": "Y3Sc4", "space_group": "Immm", "property": "orbital make-up of the electronic states", "method": {"name": "r²SCAN, with Löwdin's projections of the states", "program": "our DFT code", "known_error": "In our tests on 61 crystals, our DFT code and VASP agreed within 0.05 eV on a centre and 1 point on a share nine times in ten, but another choice of orbitals often changes a share by 10 to 60% of itself, and typically moves a centre by 0.1 eV, or by 0.3 for an early metal's d and 0.7 for a metal's p."}, "notes": ["Our DFT code projects the states on free atoms' orbitals, made orthogonal by Löwdin's method, and our own script averages over energy, so counts and shares are approximate.", "A shell's centre is the mean energy of the middle 80% of its filled states, over all its element's atoms, and its marks are the means around their 10% and 90% points. Its count includes its share of the bonds, so a formally empty shell has one too.", "Energies are from the Fermi level, and states are counted down to −17 eV. A shell may have gaps between its marks, so its centre is a mean and needn't be a level. Weight in a distant band can pull a mark far out, and the centre too.", "Densities of states are of both spins, and are converged to about 5%, except beside narrow peaks and in dips. Those at the Fermi level are averaged over about 0.1 eV, so beside a steep edge they take in its tail.", "The rest of the states lies in shells that aren't named, such as most elements' outer s, or in no orbital, as between the atoms. Most metals' empty p shells aren't projected on, so their neighbours' counts and shares take in part of that weight.", "The d shells of Y and Sc are wide enough to take in part of the neighbours' states, so their weight in the filled states and at the Fermi level can be too high."], "caution": "The crystal's structure or ground state is in some doubt; see the notes after the results.", "values": {"filled_shells": {"Y 4d": {"electrons_per_atom": 2.3, "centre_eV": -1.01, "lower_mark_eV": -2.2, "upper_mark_eV": -0.2}, "Sc 3d": {"electrons_per_atom": 1.7, "centre_eV": -0.83, "lower_mark_eV": -1.9, "upper_mark_eV": -0.2}}, "states_at_the_fermi_level_per_eV_per_atom": 1.09, "mean_states_per_eV_per_atom_in_ranges_from_the_fermi_level": {"−1.5 to 0 eV": 1.2, "−0.3 to 0 eV": 1.33, "0 to 0.3 eV": 1.19, "0 to 1.5 eV": 1.69}, "shares_at_the_fermi_level_percent": {"Sc 3d": 52, "Y 4d": 34, "the rest": 14}, "states_at_the_fermi_level_per_eV_per_atom_of_its_element": {"Y 4d": 0.87, "Sc 3d": 0.98}}, "structure": {"cell": {"a": 3.48, "b": 4.666, "c": 24.693}, "sites": [["Y", "2a", 0, 0, 0], ["Y", "4i", 0, 0, 0.1445], ["Sc", "4i", 0, 0, 0.2817], ["Sc", "4i", 0, 0, 0.4281]], "relaxed_in": "r²SCAN", "starting_structure": "a calculated one from the Alexandria database"}, "ground_state": {"method": "r²SCAN", "program": "our DFT code", "energy_above_hull_meV_per_atom": 98, "magnetic_order": "antiferromagnetic"}, "notes_on_the_results": {"notes": ["Within 1.5 eV of the Fermi level the density of states, per eV and atom and averaged over about 0.1 eV, is highest (2.12) at +1.00 eV. Within 1.5 eV of the Fermi level it is lowest (0.87) at the lower end of that range.", "The remaining notes are on the crystal's structure and ground state.", "DFT often gives a metal weak moments that the real one lacks, so this one's may not be real."]}, "run_times": {"this_property": ["Our DFT code, r²SCAN single point with density of states (14 atoms, 400 k-points, 2,527-point k-mesh for the density of states, spin-polarised): 5.1 min on 16 vCPUs (AMD EPYC)."]}}